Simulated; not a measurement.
{"formula": "C6H8CoO4", "space_group": "C2/c", "property": "lattice thermal conductivity", "of": {"temperature_K": 600}, "method": {"name": "the phonons' Boltzmann equation with three-phonon, four-phonon and isotope scattering but none by spins, and wave-like tunnelling between branches, on forces from r²SCAN+rVV10", "program": "The DFT code, phono3py 4.13 and FourPhonon 1.3, with our own scripts for the force constants", "known_error": "In our tests near 300 K, some in PBEsol, crystals that were too anharmonic for this method or had imaginary modes came out at 0.3 to 4 times the measured value."}, "notes": ["The forces are those of the ferromagnetic state that was calculated, at 0 K. Heat that the spins carry is left out, and so is their scattering of phonons. That scattering would lower the lattice's part, above all where the spins are disordered. In our test at 300 K, MnF₂, MnO and MnTe, and NiO and Fe₂O₃ with a U, came out at 0.7 to 1.4 times their measured conductivities, but Cr₂O₃ at 3.4 times.", "An element's sites are numbered in the order in which the structure lists them.", "Wavevectors q are in the reciprocal axes of the conventional cell.", "The remaining notes are on the crystal's structure and ground state.", "Without a U, the gap in r²SCAN+rVV10 of a compound with moments on an open d shell can be several times too narrow.", "r²SCAN+rVV10 can choose the wrong magnetic order, or give one to a crystal that really has none."], "caution": "Some of these results are doubtful; see the notes after them.", "values": {"conductivity_W_per_m_K": null}, "structure": {"cell": {"a": 13.325, "b": 11.47, "c": 4.673, "beta": 109.17}, "sites": [["Co", "4e", 0, 0.0685, 0.25], ["H", "8f", 0.0775, 0.3452, 0.1387], ["H", "8f", 0.1156, 0.395, 0.8295], ["H", "8f", 0.1992, 0.4202, 0.2073], ["H", "8f", 0.2287, 0.2047, 0.2817], ["C", "8f", 0.1258, 0.1562, 0.8491], ["C", "8f", 0.1447, 0.3578, 0.0572], ["C", "8f", 0.2018, 0.2422, 0.0545], ["O", "8f", 0.099, 0.0672, 0.9729], ["O", "8f", 0.0936, 0.1755, 0.5695]], "relaxed_in": "r²SCAN+rVV10", "starting_structure": "a measured one from the Crystallography Open Database"}, "ground_state": {"method": "r²SCAN+rVV10", "program": "dft", "energy_above_hull_meV_per_atom": 110, "magnetic_order": "ferromagnetic", "kind_of_order_is_decided_in_this_method": false}, "notes_on_the_results": {"notes": ["The conductivity isn't settled, since the calculation gives its phonons a mean width of 32.1% of their frequencies, counting none as over 100%, which is too wide for the method, whose limit is 8%. That width may be the method's error, since the crystal has stiff bonds, with phonons up to 3105 cm⁻¹, and where such bonds swing, as in a molecular ion, this method can overstate four-phonon scattering. Without four-phonon scattering, whose calculated rates are unsure once they are so high, the mean width would be 3.1%. The fitted force constants give no imaginary phonon.", "The solution itself came to 2.77 W/(m K), as a mean over directions. That and the figures below may be far off, and count as no values. In our tests, crystals that were too anharmonic mostly came out at 0.4 to 0.9 times their measured conductivities, but CuI at 4 times. The force constants were fitted to the forces in 70 randomly displaced supercells, with Born charges found by perturbation theory with PBEsol+U, on the crystal as relaxed in that, with a U of 3.32 eV on Co.", "By direction, the solution came to 2.34 W/(m K) along a, 1.94 along b and 3.83 along c, and its principal values are 1.94, 2.34 and 4.05. The lowest lies along b. These values by direction aren't settled, since the mesh of phonons is too coarse for them.", "The heat capacity is 2.94 MJ/(m³ K). In displacements as large as classical thermal motion's, the cubic forces are 18% of the harmonic ones. The strongest bonds set that figure, which says little of a loosely held atom. Over all the modes, most of which carry little heat, the phonons' widths are on average 32.1% of their frequencies, and would be 3.1% without four-phonon scattering. Four-phonon collisions make 55% of the scattering of those that carry the heat.", "Half of the heat is carried by phonons below 46 cm⁻¹, and nine tenths below 189, in a spectrum that reaches 3105 and whose widest gap runs from 1597 to 3016. Half is carried by free paths of over 4.7 nm, in modes that hold 0.40% of the heat capacity. Half is carried by phonons that are faster than 2.7 km/s, and half by those that live longer than 1.5 ps. These medians follow whichever modes still carry the heat, so more scattering can raise them.", "By frequency, in steps of 50 cm⁻¹ from zero, the shares of the heat are 57, 23, 7, 3, 2, 0, 1, 1 and 2%, with 4% above 450. By branch, counted from the lowest at each wavevector, the first 6 carry 32, 28, 16, 2, 1 and 2%, and the other 108 together 19%.", "These are the 8 modes with the largest shares of the heat on this mesh of 126 wavevectors, each with its number of equivalent wavevectors, its frequency, speed and lifetime, and their joint share: branch 2 at q = (1/3, 0, 0), ×2, 34 cm⁻¹, 3.6 km/s, 4.7 ps, 6.9%; branch 3 at q = (0, 1/3, 0), ×2, 46 cm⁻¹, 4.0 km/s, 2.4 ps, 5.3%; branch 2 at q = (0, 0, 1/7), ×2, 34 cm⁻¹, 3.1 km/s, 3.9 ps, 5.2%; branch 2 at q = (1/3, 0, −1/7), ×2, 31 cm⁻¹, 2.9 km/s, 3.7 ps, 4.2%; branch 1 at q = (0, 1/3, 1/7), ×4, 37 cm⁻¹, 2.8 km/s, 2.4 ps, 4.1%; branch 1 at q = (1/3, 1/3, −1/7), ×4, 35 cm⁻¹, 3.0 km/s, 1.9 ps, 3.7%; branch 3 at q = (0, 0, 1/7), ×2, 57 cm⁻¹, 4.4 km/s, 1.2 ps, 3.3%; branch 1 at q = (0, 0, 1/7), ×2, 30 cm⁻¹, 3.0 km/s, 2.6 ps, 3.2%. The modes nearest Γ also stand for the longer waves that the mesh misses, so their shares, and those of the lowest frequencies, depend on the mesh. The four-phonon rates are sampled at random, so the lifetime and share of a mode that is scattered mostly that way can be far off.", "It would be 25% higher without four-phonon scattering, the same with one isotope of each element, and the same by relaxation times, which treat every collision as resisting the flow. Tunnelling between modes gives 90% of it, or 2.5 W/(m K), which is left out of the shares of the heat above. Our own correction for the longest sound waves, which phono3py's mesh samples poorly, gives 2% of the conductivity. In grains of 100 nm, whose walls scatter every phonon, it is 2.76 W/(m K), or 100% as much. That includes 2.5 W/(m K) of tunnelling, which was calculated again with the walls' scattering added to the modes' widths. Of the heat in those grains, tunnelling aside, half is carried below 46 cm⁻¹ and nine tenths below 200, and the lowest three branches carry 75%. Tunnelling isn't calculated again for the mean values without four-phonon scattering and with one isotope of each element, but is held at 2.5 W/(m K).", "By the fitted force constants, the lowest optical mode at Γ is 73 cm⁻¹, with 60% of its kinetic energy on C (45% on C2), 19% on H and 19% on O (12% on O2); and the lowest mode of the waves that double the cell, at the zone-boundary point q = (1, 0, 0), is 23 cm⁻¹, with 60% of its kinetic energy on C (24% on C2 and 22% on C3) and 28% on O (20% on O2). Under 40 cm⁻¹ the fit can be off by tens of cm⁻¹, and can hide a weak instability. A mode can be low because its atoms are heavy, so these shares needn't show which atom is held most loosely.", "At 600 K its phonons are strongly damped. Heat then also shifts their frequencies, which is left out, and can change the value by a third or more. The widths and the four-phonon share may be too high, and the conductivity too low, since the crystal has stiff bonds, with phonons up to 3105 cm⁻¹, and where such bonds swing, as in a molecular ion, this method can overstate four-phonon scattering. Hydrogen's zero-point motion is large, and its effect on the force constants is left out. In our test, r²SCAN gave LiH 1.5 times its measured conductivity, and NaH 3 times a pressed pellet's.", "In its harmonic spectrum, by frozen waves, a mode at Γ or on the zone's boundary is too soft, beside the calculation's noise, to be sure of its frequency or that it's real.", "The remaining notes are on the crystal's structure and ground state.", "The magnetic order is undecided, since the lowest states are too close to rank with confidence."]}, "run_times": {"this_property": ["Drawing of randomly displaced supercells: 7 s on 4 vCPUs (Intel Xeon).", "r²SCAN+rVV10 single point, 74 runs (spin-polarised): from 27 s (152 atoms, 4 k-points) to 1.8 min (190 atoms, 8 k-points) on 16 vCPUs, summing to 67 min.", "PBEsol+U single point, 3 runs (38 atoms, spin-polarised): from 10 s (36 k-points) to 14 s (120 k-points) on 16 vCPUs, summing to 34 s.", "PBEsol+U search for the lowest filling of the orbitals (38 atoms, 12 k-points, spin-polarised, light settings): 40 s on 4 vCPUs (AMD EPYC).", "PBEsol+U relaxation (38 atoms, 36 k-points, spin-polarised, 10 steps): 27 s on 16 vCPUs (AMD EPYC).", "PBEsol+U single point with band energies, 3 runs (38 atoms, 120 k-points, spin-polarised): from 18 s (bands at 15 k-points) to 32 s (bands at 73 k-points) on 16 vCPUs (AMD EPYC), summing to 76 s.", "PBEsol+U DFPT permittivity and Born charges with their ground state (38 atoms, 45 k-points, 96-point k-mesh for the field's response in a reduced basis, spin-polarised): 5.3 min on 16 vCPUs (AMD EPYC).", "phono3py and FourPhonon, phonon Boltzmann transport with three-phonon scattering and randomly sampled four-phonon processes, after a fit of force constants to given forces (38 atoms, 126 three-phonon q-points): 11 min on 16 vCPUs (AMD EPYC).", "Together these used 23 vCPU-hours."]}}